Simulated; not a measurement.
{"formula": "Mg3Al14O24", "space_group": "Cm", "property": "Seebeck coefficient against doping and temperature", "of": {"carriers": "electrons"}, "method": {"name": "Boltzmann equation at a constant relaxation time, on HSE06's bands with spin–orbit coupling, as our own script fitted them to its levels and r²SCAN's", "program": "The DFT code and BoltzTraP2 26.3.1", "known_error": "In our only tests with gaps over 1 eV in r²SCAN, on three oxides and TiCoSb, whose gaps reach 2.2 eV, it fell short of all 14 measured coefficients, typically by a third. Our checks add no k-points between the lines that a note describes, so a value can occasionally be off by several times what they show, above all where many bands cross near an edge, as in a supercell."}, "notes": ["Each mass is that of one parabolic band with as many electrons and the same conductivity or Seebeck coefficient.", "The values without an axis are for grains of all orientations side by side. In so low a symmetry the axes are the conductivity's principal ones, which are found anew at each doping and temperature.", "While one sign of carrier conducts, the coefficient depends on how the relaxation time changes with energy, and not on its length. The second set of values has scattering in proportion to the density of states, which in doped crystals missed measurements by more, nearly always falling short, and sometimes had the wrong sign.", "The highest power factor is sought among the dopings of 10¹⁷ to 10²¹ per cm³ that give the coefficient the carriers' own sign, and leave the Fermi level within 0.5 eV of the gap.", "Doping only moves the Fermi level in the static crystal's bands, which is crude at 10²¹ per cm³. Phonon drag and polarons are left out, and whether the crystal can be so doped or so heated isn't calculated.", "The remaining notes are on the crystal's structure and ground state.", "The gap in r²SCAN is typically 20 to 30% too narrow, by our tests."], "caution": "Some of these results are doubtful; see the notes after them.", "values": {"net_doping_per_cm3": [1e+18, 1e+19, 1e+20, 1e+21], "seebeck_coefficient_microvolt_per_K": {"300 K": [-373, -185, -55, null], "600 K": [-463, -269, -103, null], "900 K": [-516, -320, -142, null]}, "seebeck_coefficient_with_scattering_by_density_of_states_microvolt_per_K": {"300 K": [-329, -146, -34, null], "600 K": [-416, -224, -70, null], "900 K": [-468, -273, -101, null]}, "seebeck_coefficient_by_axis_microvolt_per_K": {"best conducting": {"300 K": [-373, -186, -55, null], "600 K": [-463, -269, -103, null], "900 K": [-516, -320, -142, null]}, "second": {"300 K": [-373, -185, -55, null], "600 K": [-463, -269, -103, null], "900 K": [-516, -320, -142, null]}, "third": {"300 K": [-373, -185, -55, null], "600 K": [-463, -269, -103, null], "900 K": [-516, -320, -141, null]}}, "conductivity_over_relaxation_time_1e18_per_ohm_m_s": {"300 K": [0.071, 0.7, 6.7, null], "600 K": [0.069, 0.69, 6.6, null], "900 K": [0.067, 0.67, 6.5, null]}, "conductivity_over_relaxation_time_by_axis_1e18_per_ohm_m_s": {"best conducting": {"300 K": [0.071, 0.71, 6.8, null], "600 K": [0.07, 0.69, 6.7, null], "900 K": [0.068, 0.68, 6.6, null]}, "second": {"300 K": [0.071, 0.7, 6.7, null], "600 K": [0.069, 0.69, 6.6, null], "900 K": [0.067, 0.67, 6.5, null]}, "third": {"300 K": [0.07, 0.7, 6.7, null], "600 K": [0.069, 0.68, 6.6, null], "900 K": [0.067, 0.67, 6.5, null]}}, "fermi_level_above_the_conduction_band_bottom_eV": {"300 K": [-0.04, 0.03, 0.19, null], "600 K": [-0.15, -0.02, 0.18, null], "900 K": [-0.27, -0.08, 0.16, null]}, "conductivity_mass_in_electron_masses": {"300 K": [0.4, 0.4, 0.42, null], "600 K": [0.41, 0.41, 0.43, null], "900 K": [0.42, 0.42, 0.43, null]}, "seebeck_mass_in_electron_masses": {"300 K": [0.39, 0.39, 0.4, null], "600 K": [0.4, 0.4, 0.4, null], "900 K": [0.4, 0.4, 0.4, null]}, "highest_power_factor_over_relaxation_time_1e10_W_per_m_K2_s": {"300 K": 2.6, "600 K": 7.2, "900 K": 13}, "doping_at_that_power_factor_per_cm3": {"300 K": 2e+19, "600 K": 6e+19, "900 K": 1e+20}, "seebeck_coefficient_at_that_power_factor_microvolt_per_K": {"300 K": -132, "600 K": -133, "900 K": -136}, "gap_of_these_bands_eV": 6.43}, "structure": {"cell": {"a": 18.573, "b": 5.679, "c": 8.019, "beta": 114.62}, "sites": [["Mg", "2a", 0, 0, 0], ["Mg", "2a", 0.1724, 0, 0.4174], ["Mg", "2a", 0.5067, 0, 0.755], ["Al", "2a", 0.0913, 0, 0.7106], ["Al", "2a", 0.3333, 0, 0.3383], ["Al", "2a", 0.4166, 0, 0.0467], ["Al", "2a", 0.588, 0, 0.2076], ["Al", "2a", 0.668, 0, 0.672], ["Al", "2a", 0.752, 0, 0.3736], ["Al", "2a", 0.8396, 0, 0.0851], ["Al", "2a", 0.9195, 0, 0.5448], ["Al", "4b", 0.004, 0.2481, 0.3804], ["Al", "4b", 0.1732, 0.2453, 0.0374], ["Al", "4b", 0.3337, 0.242, 0.7231], ["O", "2a", 0.0773, 0, 0.462], ["O", "2a", 0.0963, 0, 0.953], ["O", "2a", 0.2467, 0, 0.1356], ["O", "2a", 0.2669, 0, 0.6333], ["O", "2a", 0.4134, 0, 0.8079], ["O", "2a", 0.4235, 0, 0.2989], ["O", "2a", 0.5816, 0, 0.4526], ["O", "2a", 0.5979, 0, 0.9872], ["O", "2a", 0.7517, 0, 0.1263], ["O", "2a", 0.7557, 0, 0.6238], ["O", "2a", 0.9064, 0, 0.7604], ["O", "2a", 0.9242, 0, 0.3048], ["O", "4b", 0.0005, 0.2216, 0.608], ["O", "4b", 0.0052, 0.2798, 0.151], ["O", "4b", 0.1614, 0.2519, 0.7937], ["O", "4b", 0.1711, 0.2807, 0.279], ["O", "4b", 0.3358, 0.2706, 0.4615], ["O", "4b", 0.3471, 0.2528, 0.9654]], "relaxed_in": "r²SCAN", "starting_structure": "a calculated one from the Materials Project"}, "ground_state": {"method": "r²SCAN", "program": "dft", "energy_above_hull_meV_per_atom": 21, "magnetic_order": "none"}, "notes_on_the_results": {"notes": ["The bands are r²SCAN's, corrected by a fit to HSE06's own levels at 34 k-points. Near the edges the fit misses a point that is left out of it by about 1 meV, on average.", "The bands have a gap of 6.43 eV, against a gap of 5.41 eV in r²SCAN with spin–orbit coupling.", "Within 0.3 eV of their bottom, the conduction bands have minima at Γ (one valley).", "The sums count the calculated bands' states within 1.2 eV of the band edges, with BoltzTraP2's limit on the Fermi function's argument (fd._FD_XMAX) set to 60. For the second set, our script finds the mean squared velocity at each energy in bins of 0.005 meV, on up to eight randomly shifted k-meshes.", "BoltzTraP2 interpolated the bands from 430 k-points that symmetry leaves distinct, and misses further points near the edges by about 1 meV. The crystal's lattice planes lie up to 8.4 Å apart, so each k-point near a band edge was put on a line of 16 across the zone, at right angles to those planes. As a check, the sums were repeated with lines of half as many, and with a Fourier series that is smoother from one line to the next, each time with other random shifts. That changes the given tables of Seebeck coefficients and conductivities by 1% or less, with a coefficient's size taken as at least 86 μV/K and at most 500.", "A null Seebeck coefficient at one doping is where the Fermi level would lie over 0.5 eV beyond the gap, which wasn't calculated."]}, "run_times": {"this_property": ["r²SCAN+SOC single point with band energies, 5 runs (41 atoms, 24 k-points): from 23 s (bands at 4 k-points) to 74 s (bands at 40 k-points) on 16 vCPUs (AMD EPYC), summing to 4.8 min.", "Gaussian-process model of a hybrid's correction to the bands, 3 runs: 1 to 2 s each on 4 vCPUs (AMD EPYC), summing to 5 s.", "HSE06+SOC single point with band energies, 4 runs (41 atoms, 9 k-points, light settings): from 1.7 min (bands at 6 k-points) to 2.3 min (bands at 9 k-points) on 32 vCPUs (AMD EPYC), summing to 7.9 min.", "r²SCAN+SOC single point with band energies, 5 runs (41 atoms, 24 k-points, bands at 64 k-points): 2.3 to 5.8 min each on 16 vCPUs (Intel Xeon), summing to 21 min.", "BoltzTraP2, band interpolation and Boltzmann transport, 3 runs (41 atoms, 20 bands): from 30 s (296 irreducible k-points) to 33 s (430 irreducible k-points) on 4 vCPUs (AMD EPYC), summing to 93 s.", "BoltzTraP2, band interpolation and search for valleys (41 atoms, 20 bands, 116 irreducible k-points): 3 s on 4 vCPUs (AMD EPYC).", "Together these used 11 vCPU-hours."]}}